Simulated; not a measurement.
{"formula": "Ca3Pt4Ga7", "space_group": "C2/m", "property": "plasma frequency and Fermi velocity", "method": {"name": "r²SCAN", "program": "The DFT code and BoltzTraP2 26.3.1", "known_error": "In our tests on 28 metals, its plasma frequencies missed the measured ones by 13% in the median and were mostly too high, most of all in the magnets Fe and FeSn, at 1.7 and 2.6 times the measured."}, "notes": ["BoltzTraP2 interpolated the bands from 4591 irreducible k-points. The sums over the Fermi surface are at 300 K, without spin–orbit coupling. The plasma frequency is Drude's, unscreened. All electrons are taken to have one mean free path λ, which isn't calculated. Correlations that make electrons heavier are left out."], "values": {"plasma_frequency_eV": 3.84, "rms_fermi_velocity_1e5_m_per_s": 5.62, "resistivity_times_mean_free_path_1e-16_ohm_m2": 19.9, "lowest_plasma_frequency_eV": 2.71, "highest_plasma_frequency_eV": 5.14, "resistivity_times_mean_free_path_along_best_axis_1e-16_ohm_m2": 11.7, "resistivity_times_mean_free_path_along_worst_axis_1e-16_ohm_m2": 35.0}, "structure": {"cell": {"a": 15.672, "b": 4.309, "c": 9.177, "beta": 123.37}, "sites": [["Ca", "2a", 0, 0, 0], ["Ca", "4i", 0.3033, 0, 0.2979], ["Pt", "4i", 0.1211, 0, 0.8438], ["Pt", "4i", 0.3423, 0, 0.7112], ["Ga", "2c", 0, 0, 0.5], ["Ga", "4i", 0.1541, 0, 0.4297], ["Ga", "4i", 0.3208, 0, 0.9693], ["Ga", "4i", 0.4977, 0, 0.2918]], "relaxed_in": "r²SCAN", "starting_structure": "a calculated one from the Alexandria database"}, "ground_state": {"method": "r²SCAN", "program": "dft", "energy_above_hull_meV_per_atom": 41, "magnetic_order": "none"}, "notes_on_the_results": {"notes": ["The plasma frequency is 5.14 eV along b, 3.26 at 7° from the normal to the bc plane and 2.71 at 7° from c, with a root mean square of 3.84. On their own k-mesh, these sums have 0.33 states per eV and atom at the Fermi level.", "The resistivity times λ is 11.7 × 10⁻¹⁶ Ω m² along b, 27.2 at 3° from the normal to the bc plane and 35.0 at 3° from c, with a harmonic mean of 19.9."]}, "run_times": {"this_property": ["r²SCAN single point with band energies, 13 runs (14 atoms, 189 k-points): from 16 s (bands at 85 k-points) to 99 s (bands at 1,148 k-points) on 16 vCPUs (AMD EPYC), summing to 11 min.", "BoltzTraP2, band interpolation and Boltzmann transport, 4 runs (14 atoms, 8 bands): from 6 s (85 irreducible k-points) to 15 s (1,690 irreducible k-points) on 4 vCPUs (AMD EPYC), summing to 36 s.", "BoltzTraP2, band interpolation and Boltzmann transport (14 atoms, 8 bands, 4,591 irreducible k-points): 80 s on 32 vCPUs (AMD EPYC).", "Together these used 3.6 vCPU-hours."]}}